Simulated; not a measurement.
{"formula": "K2CeTa5O15", "space_group": "P4/mbm", "property": "Bader charges", "method": {"name": "r²SCAN+U (U = 1 eV on Ce), with Bader's analysis of the density", "program": "our DFT code", "known_error": "In our tests on over 100 crystals, our DFT code's and VASP's mean charges of an element differed by 0.01 e in the median, and by about 0.3 e at most, in perchlorates, where our DFT code's match a calculation with all the electrons."}, "notes": ["Sites are numbered by element in the order of the structure's list, and are given only where an element's atoms differ by 0.05 e or more.", "A Bader charge is not an oxidation state: in a salt it's usually smaller, and in an alloy it also counts how the atoms share the space.", "Our own script averages the atoms' charges, and gives any maximum of the density on a bond between two like atoms of a non-metal or metalloid to those atoms.", "The values leave out spin–orbit coupling.", "The remaining notes are on the crystal's structure and ground state.", "In our tests on UO₂, CeO₂ and CeF₃, the gap in r²SCAN+U was about 1 to 3 eV too narrow (against the measured gaps in Chen and Kaltsoyannis, J. Phys. Chem. C 126, 11426, 2022; Lukens et al., Chemical Science, 2023; and Itoh et al., Journal of Luminescence, 2009).", "r²SCAN+U can choose the wrong magnetic order, or give one to a crystal that really has none."], "caution": "The crystal's structure or ground state is in some doubt; see the notes after the results.", "values": {"mean_charges_e": {"K": 0.88, "Ce": 2.19, "Ta": 3.07, "O": -1.29}, "charges_of_unlike_sites_e": {"O1": -1.25, "O2": -1.28, "O3": -1.29, "O4": -1.26, "O5": -1.33}, "mean_basin_volumes_Å3": {"K": 18.7, "Ce": 16.4, "Ta": 9.0, "O": 14.1}}, "structure": {"cell": {"a": 12.591, "c": 3.918}, "sites": [["K", "4g", 0.1695, 0.6695, 0], ["Ce", "2a", 0, 0, 0], ["Ta", "2c", 0, 0.5, 0.5], ["Ta", "8j", 0.0766, 0.2139, 0.5], ["O", "2d", 0, 0.5, 0], ["O", "4h", 0.2835, 0.7835, 0.5], ["O", "8i", 0.0776, 0.1937, 0], ["O", "8j", 0.0019, 0.6573, 0.5], ["O", "8j", 0.0611, 0.8672, 0.5]], "relaxed_in": "r²SCAN+U (U = 1 eV on Ce)", "starting_structure": "a calculated one from the Materials Project"}, "ground_state": {"method": "r²SCAN+U", "program": "our DFT code", "energy_above_hull_meV_per_atom": 0, "magnetic_order": "ferromagnetic", "kind_of_order_is_decided_in_this_method": false}, "notes_on_the_results": {"notes": ["The remaining notes are on the crystal's structure and ground state.", "The magnetic order is undecided, since the lowest states are too close to rank with confidence."]}, "run_times": {"this_property": ["Our DFT code, r²SCAN+U single point with Bader charges (46 atoms, 96 k-points, spin-polarised): 2.0 min on 16 vCPUs (AMD EPYC)."]}}